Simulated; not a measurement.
{"kind": "a ferroelectric domain wall in a random alloy", "material": "Zr₀.₈₇₅Ti₀.₁₂₅O₂", "phase": "the polar orthorhombic phase (Pca2₁), with its long axis a, its polar and spacer layers of oxygen stacked along b, and its polar axis c. Its non-polar parent is taken as the cubic fluorite", "condition": "on its own relaxed lattice", "wall": "180° wall on (010), with the tetragonal pattern reversed and the polar layers in register, which is locally Pbca", "domains": "B is A under the operation (a,b,−c) about a cation's site of the cubic fluorite. The tetragonal pattern is the oxygen columns' alternating shift along a.", "route": "As the wall moves, the threefold oxygens pass through the cations' plane, into the next tetrahedron along c. A layer that is half switched shears towards the monoclinic phase, and isn't counted as a form of this wall.", "method": "Plane-wave PAW DFT at 0 K, with no applied field and no zero-point energy, in the DFT code, whose builds are named with the runs below. The main method is r²SCAN+rVV10, on whose forces the structures were relaxed. The periodic cell has 168 sites and two walls, and is 35 Å long. It holds one random arrangement (number 1), with the guests spread evenly over the planes, and its lattice is the single domain's, relaxed in the host's shape. The wall's energy is the mean of four walls, from two cells in which the domains have changed places, so that the alloy's local preference for either domain cancels. One wall was then put at four places, 5.0 Å apart, which climbing elastic bands join. The learned potential PET-MAD proposed starts and steps. It relaxed 6 shaken copies of each single domain, 11 of each place of the wall and several starting paths for each band, and DFT tried the lowest. A copy of a single domain in which a row had reversed wasn't counted, though in a rich alloy one can be lower. The values in r²SCAN, PBEsol, LDA and HSE06 are single points on the main method's structures, stretched as each one's lattice of the pure host is, which tend to agree better than separate relaxations would. In a rich alloy the pure host's stretch leaves the other methods under stress. The DFT code's energies are on a shifted 2×2×1 k-mesh, at a cutoff of 540 eV (510 in HSE06). Its search for lower electronic states was on for each of those points, which were closed shells, without spin.", "numerical_checks": "One arrangement in a small cell is only a sample. Along one series of AlScN the wall's energy strayed from a smooth trend by up to about 20%. Barriers hold only for the cell that is named, since in AlN eight lone defects' effects on one changed by 100% of their mean size, on average, in a cell of twice the area.", "series": ["The 180° wall on (010), with the tetragonal pattern reversed and the polar layers in register, which is locally Pbca, moving so that the threefold oxygens pass through the cations' plane, into the next tetrahedron along c, in ZrO₂ alloyed with Ti, in arrangement 1, changing the share of its Zr that is replaced", "The 180° wall on (010), with the tetragonal pattern reversed and the polar layers in register, which is locally Pbca, moving so that the threefold oxygens pass through the cations' plane, into the next tetrahedron along c, in ZrO₂ with about 12% of its Zr replaced, in arrangement 1, changing the guests"], "lab_check": "No measured wall energy, barrier or binding energy was found for HfO₂ or ZrO₂, so these values are unchecked. Of the first twelve 180° walls calculated in Hf₀.₅Zr₀.₅O₂, the main method's lowest is the one that is locally Pbca, which is the one that has been imaged (PMC8814215). That is a weak test, since earlier calculations agree. A preprint's line scans find more La at two of HfO₂'s walls than in the domains (arXiv:2603.15041), and our mark, set beforehand, was that La paired with a vacancy binds by over 0.05 eV at more than half of the walls. It does so at four of the six that were calculated, one of them by only 0.07 eV, and the other two give no binding, since the vacancy hops. That too is weak, as it tests only a sign, and our rule for telling a hop was settled after those runs.", "wall_energy_mJ_per_m2": {"r²SCAN+rVV10": -2, "r²SCAN": 12, "PBEsol": 1, "LDA": -12, "HSE06": 22}, "mean_barrier_of_the_three_steps_in_both_directions_mJ_per_m2": {"r²SCAN+rVV10": 173, "r²SCAN": 183, "PBEsol": 170, "LDA": 180, "HSE06": 207}, "agreement": "The methods disagree on the sign of the wall's energy, and span 155% of the largest value. The methods agree on the sign of the mean barrier to one step of the wall, and span 18% of the largest value.", "frame": "The wall lies in the xy plane, with the domain A above it and B below, and a step moves it upwards, so that B grows. From the non-polar parent, A's cations are shifted against its anions towards +x, and B's towards −x, and at a 90° wall both towards +z as well. A row is a line of atoms along x.", "steps": [{"band": 1, "cations_beside_the_oxygens_that_move": {"Zr": 7, "Ti": 1}, "barrier_upwards_and_downwards_eV": {"r²SCAN+rVV10": [0.608, 0.592], "r²SCAN": [0.644, 0.649], "PBEsol": [0.601, 0.574], "LDA": [0.629, 0.573], "HSE06": [0.72, 0.746]}}, {"band": 2, "cations_beside_the_oxygens_that_move": {"Zr": 7, "Ti": 1}, "barrier_upwards_and_downwards_eV": {"r²SCAN+rVV10": [0.572, 0.58], "r²SCAN": [0.607, 0.605], "PBEsol": [0.556, 0.569], "LDA": [0.581, 0.608], "HSE06": [0.682, 0.672]}}, {"band": 3, "cations_beside_the_oxygens_that_move": {"Zr": 7, "Ti": 1}, "barrier_upwards_and_downwards_eV": {"r²SCAN+rVV10": [0.54, 0.549], "r²SCAN": [0.574, 0.582], "PBEsol": [0.526, 0.537], "LDA": [0.549, 0.561], "HSE06": [0.647, 0.653]}}], "in_r²SCAN+rVV10": {"lattice_Å": {"a": 5.255, "b": 5.019, "c": 5.051}, "shift_between_the_domains_as_a_share_of_the_pure_host's": 1.023, "wall's_area_in_the_cell_Å2": 53.1, "pure_host's_wall_energy_mJ_per_m2": -23, "bonds_and_charges": {"about": "An ion's neighbours are the counter-ions within 1.27 times the mean of its three shortest bonds.", "in_a_single_domain": {"O": {"least_and_most_Bader_charge": [-1.36, -1.24]}, "Zr": {"ions_by_number_of_neighbours": {"7": 49}, "shortest_mean_longest_bond_Å": [2.003, 2.158, 2.356], "least_and_most_Bader_charge": [2.68, 2.7]}, "Ti": {"ions_by_number_of_neighbours": {"6": 1, "7": 6}, "shortest_mean_longest_bond_Å": [1.849, 2.071, 2.428], "least_and_most_Bader_charge": [2.35, 2.36]}}, "within_2.9_Å_of_the_walls": {"O": {"least_and_most_Bader_charge": [-1.36, -1.25]}, "Zr": {"ions_by_number_of_neighbours": {"7": 16}, "shortest_mean_longest_bond_Å": [2.007, 2.158, 2.282], "least_and_most_Bader_charge": [2.68, 2.69]}}}, "about_the_shift_between_the_domains": "It's the oxygens' travel on this route, which grows as the polar distortion weakens."}, "gap_on_the_k-mesh,_which_misses_Γ,_in_a_single_domain_and_with_the_walls_eV": {"r²SCAN+rVV10": [3.41, 3.41], "HSE06": [4.69, 4.68]}, "structure_in_r²SCAN+rVV10": {"about": "The atoms within 2.9 Å of the plane where the domains were joined, in Å.", "cell": [[5.051, 5.255, 0.0], [-5.051, 5.255, 0.0], [0.063, -0.012, 35.052]], "atoms": ["O -0.670 1.943 -2.131", "O -3.154 5.894 -2.261", "O 1.808 3.311 -2.888", "O -0.631 7.249 -2.095", "O -3.204 0.685 -2.148", "O -5.778 4.562 -2.846", "Zr -0.032 0.151 -1.163", "Zr 2.515 2.451 -1.210", "Zr -0.033 5.414 -1.203", "Zr -2.550 2.458 -1.200", "O 1.257 1.357 0.147", "O -1.283 6.501 0.220", "O 1.216 3.874 -0.230", "O 3.720 3.982 -0.159", "O 1.253 6.629 0.215", "O -1.282 1.254 0.209", "O -3.842 3.881 -0.247", "O -1.315 3.987 -0.227", "Zr -0.032 2.791 1.140", "Zr -2.571 5.077 1.150", "Zr -0.048 8.030 1.153", "Zr 2.458 5.090 1.174", "O 0.687 1.978 2.879", "O -1.979 5.971 2.895", "O 0.565 4.611 2.090", "O 3.073 3.268 2.266", "O 0.631 7.211 2.870", "O -1.895 0.689 2.867", "O -4.464 4.585 2.089", "O -1.898 3.318 2.134"]}, "run_times": ["r²SCAN+rVV10 relaxation of the unit cell, with starts or steps proposed by the learned potential PET-MAD, and its Berry phases (12 atoms): 42 s on 8 vCPUs (AMD EPYC).", "r²SCAN+rVV10 relaxations and elastic bands of a clean wall in the DFT code, with starts or steps proposed by the learned potential PET-MAD and a rough term for long-range fields (84 atoms): 971 s on 16 vCPUs (AMD EPYC).", "r²SCAN+rVV10 single points, with a search for lower electronic states, 2 runs (84 to 168 atoms): 196 to 2,109 s each on 16 vCPUs (AMD EPYC, Intel Xeon).", "r²SCAN+rVV10 relaxations of the alloy's two single domains, in the DFT code, with starts or steps proposed by the learned potential PET-MAD (168 atoms): 253 s on 16 vCPUs (AMD EPYC).", "r²SCAN+rVV10 relaxations of the alloy with the wall at one place, in the DFT code, with starts or steps proposed by the learned potential PET-MAD, 5 runs (168 atoms): 121 to 307 s each on 16 vCPUs (AMD EPYC, Intel Xeon).", "r²SCAN+rVV10 elastic bands of one step of the wall, in the DFT code, with starts or steps proposed by the learned potential PET-MAD, 3 runs (168 atoms): 1,244 to 2,635 s each on 16 vCPUs (AMD EPYC, Intel Xeon).", "r²SCAN relaxation of the unit cell, with starts or steps proposed by the learned potential PET-MAD, and its Berry phases (12 atoms): 49 s on 8 vCPUs (AMD EPYC).", "r²SCAN single points, with a search for lower electronic states (168 atoms): 1,574 s on 16 vCPUs (Intel Xeon).", "PBEsol relaxation of the unit cell, with starts or steps proposed by the learned potential PET-MAD, and its Berry phases (12 atoms): 51 s on 8 vCPUs (AMD EPYC).", "PBEsol single points, with a search for lower electronic states (168 atoms): 335 s on 16 vCPUs (AMD EPYC).", "LDA relaxation of the unit cell, with starts or steps proposed by the learned potential PET-MAD, and its Berry phases (12 atoms): 42 s on 8 vCPUs (AMD EPYC).", "LDA single points, with a search for lower electronic states (168 atoms): 323 s on 16 vCPUs (Intel Xeon).", "HSE06 relaxation of the unit cell, with starts or steps proposed by the learned potential PET-MAD (12 atoms): 51 s on 8 vCPUs (AMD EPYC).", "HSE06 single points, with a search for lower electronic states (168 atoms): 146 s on one H100."]}